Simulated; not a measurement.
{"step": "CH3CH2CH2* → CH3CHCH2* + H*", "face": "tetragonal MoSi₂(112)", "about": "Part of a network of reactions for the thermal atomic layer deposition of MoSi2 on itself. The slab was cut from the crystal at rev-vdW-DF2's lattice (a = 3.215, c = 7.867 Å), and is 8.3 Å thick, with its lowest 57% of atoms held and Si outermost. In rev-vdW-DF2 it had the lowest surface energy of 19 endings of 9 low-index faces that aren't polar, each in its smallest cell, at chemical potentials midway between those of the film's equilibria with its two neighbouring solids. In rev-vdW-DF2's tests of this slab with Cl, CO and an adatom, a finer k-mesh than the energies' moved an energy of adsorption by up to 0.02 eV (1.8%), a wider cell (where the site was the same) by 0.03 eV (2.3%), and more held layers by 0.09 eV (7.4%), where the percentages are of those energies' mean size. Its outer atoms shift off their symmetric places, in patterns that lie within 0.02 eV a cell of one another. The film is taken to be this form of the crystal, though it may grow in another, or be amorphous.", "method": "Plane-wave PAW DFT in our DFT code. rev-vdW-DF2 made the structures and vibrations, from starts that learned potentials proposed, and r²SCAN+rVV10, optB88-vdW and RPBE are single points on those structures. optB88-vdW is close kin to rev-vdW-DF2, so their agreement shows little, and RPBE has no dispersion, so it binds large fragments too weakly. A star marks what is adsorbed. Each fragment is alone in its cell on a clean face, where a film that grows is crowded and rough. Energies are electronic, with no zero-point energy unless they say so. The slab is Mo24Si60, with its lowest 48 atoms held, in a cell of 1.24 nm² by 25 Å, with a dipole correction. Its k-mesh is 2×2 shifted for structures and 3×3 for energies, which are extrapolated from a Gaussian smearing of 0.2 eV. Each energy had a search for lower electronic states. rev-vdW-DF2's also tested for a magnet, and the other methods have spin only where it found one. Wavenumbers are with the slab held still, so by the reduced mass the stretch of a bond to one of its atoms is too low, by up to about half where that atom is much the lighter. Reactants and products are each at their lowest found, and apart, from runs that aren't among those timed here. Atoms count as bonded within 1.22 times the sum of their covalent radii plus 0.1 Å, and hollows of different stacking aren't told apart.", "search": "The learned potential PET-MAD began 18 scans and 40 guesses with the bonds half made, and refined the lowest, which it also tried at 24 other places. Another learned potential climbed from 32 copies of the lowest tops. DFT tried 5 of the lowest paths, and a lower one may exist. Moves between sites and conformers are taken to be faster than the step. One calculator jumped between all these structures, which is the likely cause of any warning on its trajectory's energy.", "known_errors": ["Against 15 barriers of small molecules on Ru, Rh, Ir and NiAl, derived from measurements (three are those of functionals that match molecular beams, one of them RPBE), the mean absolute error was 0.41 eV (46% of the mean size) in rev-vdW-DF2, 0.50 (55%) in r²SCAN+rVV10, 0.35 (39%) in optB88-vdW and 0.16 (18%) in RPBE. On average rev-vdW-DF2 put the 7 from the gas 0.56 eV (77%) too low, the 5 splittings on the surface 0.29 eV (31%) too low and the 3 recombinations 0.28 eV (22%) too high. In rev-vdW-DF2, 29 differences between them of over 0.2 eV (0.87 on average) were 58% off, and 86% had the right sign. So rev-vdW-DF2 missed our pass mark (0.2 eV and 25%, with differences under 50% off and 85% right in sign). RPBE met it. Trends between faces are barely tested. No measured case had a halogen, a precursor or a large ligand, or was on Mo or a silicide.", "A random 162 steps were searched again on PET-MAD alone, about three times as hard and from another seed. In rev-vdW-DF2 its top was over 0.1 eV lower (about 14% of a typical barrier) in 24, and that much higher in 11. Only 10 of the lower ones were converged saddles that lead to the products, and those were at most 0.5 eV lower.", "As a test of the program alone, VASP made r²SCAN+rVV10 single points on the same structures for 1099 steps of smaller fragments without spin. Its barriers differed from our DFT code's by a mean 0.004 eV (0.6% of their mean size), and by at most 0.03."], "outcome": "The top is a saddle that was converged on DFT's forces, with a negative curvature along its mode. DFT relaxations from its two sides gave the structures before and after it. Those could stop at 0.05 eV/Å, so either may be a shelf and no true minimum.", "top_above_the_reactants_eV": {"rev-vdW-DF2": 1.74, "r²SCAN+rVV10": 1.86, "optB88-vdW": 1.77, "RPBE": 1.89, "range": "0.15 eV, 8% of their mean size (0.12 eV without RPBE)"}, "reaction_energy_eV": {"rev-vdW-DF2": 0.26, "r²SCAN+rVV10": 0.2, "optB88-vdW": 0.27, "RPBE": 0.4, "range": "0.20 eV, 71% of their mean size (0.07 eV without RPBE)", "signs": "agree"}, "rates": {"about": "By transition-state theory, at kT/h over the highest in free energy of the top and the two sides, with no tunnelling, diffusion or count of equivalent paths. Where two fragments meet, a constant is per site, and is to be multiplied by both coverages. The adsorbate's atoms vibrate harmonically on a rigid slab, with imaginary modes and those under 50 cm⁻¹ raised to that, which understates the entropy of what is loosely bound.", "°C": [200, 300, 400], "forward": {"rev-vdW-DF2_zero_point_change_to_the_top_eV": -0.19, "rev-vdW-DF2_prefactor_over_the_top_at_300_°C_per_s": "1.4e+13", "log10_rate_constant_per_s": {"rev-vdW-DF2": [-3.4, -0.4, 1.7], "r²SCAN+rVV10": [-4.7, -1.5, 0.7], "optB88-vdW": [-3.8, -0.7, 1.4], "RPBE": [-5.0, -1.8, 0.5], "range": [1.6, 1.4, 1.2], "range_without_RPBE": [1.3, 1.1, 1.0]}}, "backward": {"rev-vdW-DF2_zero_point_change_to_the_top_eV": -0.08, "rev-vdW-DF2_prefactor_over_the_top_at_300_°C_per_s": "7.4e+13", "log10_rate_constant_per_s": {"rev-vdW-DF2": [-1.2, 1.5, 3.4], "r²SCAN+rVV10": [-3.1, -0.1, 2.1], "optB88-vdW": [-1.4, 1.4, 3.3], "RPBE": [-1.2, 1.5, 3.4], "range": [1.9, 1.6, 1.3], "range_without_RPBE": [1.9, 1.6, 1.3]}}}, "in_rev-vdW-DF2": {"apart": {"CH3CH2CH2*": "C to 1 Si", "CH3CHCH2*": "C to 1 Si (×2)", "H*": "H to 1 Si"}, "along_the_path": {"before": {"eV_against_the_top_on_the_structures_mesh": -1.7, "parting_C4–H5_Å": 1.11, "bonded": "C to 1 Si"}, "top": {"eV_against_the_top_on_the_structures_mesh": 0.0, "parting_C4–H5_Å": 1.98, "bonded": "C to 1 Si; H to 1 Si"}, "after": {"eV_against_the_top_on_the_structures_mesh": -0.11, "parting_C4–H5_Å": 2.93, "bonded": "C to 1 Si; H to 2 Si"}}, "at_the_top": {"bonds_to_the_slab_Å": {"C1–Si(s)": [2.11], "H5–Si(s)": [1.58]}, "own_bonds_Å": {"C1–C4": 1.41, "C4–C7": 1.48}, "bader_charge_e": -0.7, "bader_charges_e": {"C1": -0.38, "C4": -0.02, "C7": 0.01}, "work_function_eV": {"clean": 4.58, "with_it": 3.97}, "largest_move_of_a_slab_atom_Å": 0.52, "wavenumbers_cm-1": "410i 66 88 110 117 158 232 398 410 687 731 849 898 940 950 982 1148 1202 1327 1367 1401 1418 1453 1577 2861 2923 2985 3027 3060 3078", "structure_Å": "C1 0.00 0.00 2.15; H2 0.18 1.05 2.42; H3 -1.01 -0.35 2.36; C4 1.05 -0.91 2.40; H5 1.48 -1.59 0.59; H6 0.81 -1.96 2.55; C7 2.44 -0.44 2.65; H8 2.51 0.04 3.64; H9 2.71 0.34 1.91; H10 3.17 -1.25 2.60; Si(s) -0.14 0.26 0.06; Si(s) 0.73 -2.50 -0.46"}}, "run_times": ["a search for a fragment's poses with the learned potential PET-MAD (94 atoms): 550 s on 16 vCPUs (Intel Xeon).", "a search for a step's saddles with the learned potential PET-MAD (94 atoms): 1,769 s on 16 vCPUs (AMD EPYC).", "rev-vdW-DF2 search for a saddle and its ends in our DFT code, with the learned potential PET-MAD choosing the steps, 2 runs (94 atoms): 571 to 1,149 s each on 16 vCPUs (AMD EPYC).", "rev-vdW-DF2 relaxation of a slab in our DFT code (84 atoms): 23 s on 16 vCPUs (AMD EPYC).", "rev-vdW-DF2 single point on a slab in our DFT code, with a search for lower electronic states, 3 runs (84 to 94 atoms): 16 to 342 s each on 16 vCPUs (AMD EPYC).", "r²SCAN+rVV10 single point on a slab in our DFT code, with a search for lower electronic states, 2 runs (84 to 94 atoms): 92 to 152 s each on 16 vCPUs (AMD EPYC).", "optB88-vdW single point on a slab in our DFT code, with a search for lower electronic states, 2 runs (84 to 94 atoms): 29 to 69 s each on 16 vCPUs (AMD EPYC).", "RPBE single point on a slab in our DFT code, with a search for lower electronic states, 2 runs (84 to 94 atoms): 41 to 48 s each on 16 vCPUs (AMD EPYC).", "searches for saddles and their ends with a learned potential, and not DFT (94 atoms): 13 s on one shared H100.", "rev-vdW-DF2 force constants of an adsorbate by finite differences in our DFT code, 2 runs (94 atoms): 403 to 438 s each on 16 vCPUs (AMD EPYC)."]}